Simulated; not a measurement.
{"formula": "Ba2CuF6", "space_group": "C2/m", "property": "orbital make-up of the electronic states", "method": {"name": "r²SCAN+U (U = 3 eV on Cu), with Löwdin's projections of the states", "program": "our DFT code", "known_error": "In our tests on eleven compounds of Cr to Ni, VASP's U, which acts on other orbitals than our DFT code's, gave the d states 1 to 9 points more of the valence edge, in one made the lowest empty state another band's, and moved the d states' centre up by up to 0.4 eV and the anion's p down by up to 0.6 in the five where those were compared, while another choice of orbitals often changes a share by 10 to 60% of itself."}, "notes": ["Our DFT code projects the states on free atoms' orbitals, made orthogonal by Löwdin's method, and our own script averages over energy, so counts and shares are approximate.", "A shell's centre is the mean energy of the middle 80% of its filled states, over all its element's atoms, and its marks are the means around their 10% and 90% points. Its count includes its share of the bonds, so a formally empty shell has one too.", "What a shell has below the lowest energy that is counted, as in the 2s bands of N, O and F, is left out, so its count can be short.", "Energies are from the valence-band top, and states are counted down to −12 eV, or −17 for Ba 5p. A shell may have gaps between its marks, so its centre is a mean and needn't be a level. Weight in a distant band can pull a mark far out, and the centre too.", "The U lowers the filled states of the shell that it acts on and raises the empty ones, so these figures depend on its size.", "The shares of the highest filled and the lowest empty state are means over any states that are degenerate with them. Those within 0.3 eV can differ, since a flatter band nearby can outweigh that state.", "The rest of the states lies in shells that aren't named, such as most elements' outer s, or in no orbital, as between the atoms. Most metals' empty p shells aren't projected on, so their neighbours' counts and shares take in part of that weight.", "The empty d shell of Ba is projected on for the shares, and not for the counts.", "The d shell of Ba is wide enough to take in part of the neighbours' states, so its weight in the filled states can be too high.", "These states are calculated without spin–orbit coupling, which would split Ba 5p.", "The remaining notes are on the crystal's structure and ground state.", "In our tests on five chlorides and bromides, the gap in r²SCAN with a U was up to 1.5 eV too narrow. We have tested no fluoride, whose gap may be several eV too narrow.", "r²SCAN+U can choose the wrong magnetic order, or give one to a crystal that really has none.", "With a U, an order of the d orbitals can distort a crystal far more than it really does."], "caution": "The crystal's structure or ground state is in some doubt; see the notes after the results.", "values": {"filled_shells": {"Ba 5p": {"electrons_per_atom": 5.9, "centre_eV": -9.94, "lower_mark_eV": -10.2, "upper_mark_eV": -8.8}, "Cu 3d": {"electrons_per_atom": 9.1, "centre_eV": -2.8, "lower_mark_eV": -5.0, "upper_mark_eV": -0.7}, "F 2p": {"electrons_per_atom": 5.8, "centre_eV": -2.54, "lower_mark_eV": -4.2, "upper_mark_eV": -1.4}}, "shares_within_0.3_eV_of_the_valence_band_top_percent": {"Cu 3d": 54, "F 2p": 43, "Ba 5d": 1, "the rest": 3}, "shares_within_0.3_eV_of_the_conduction_band_bottom_percent": {"Cu 3d": 77, "F 2p": 19, "Ba 5d": 1, "the rest": 3}, "shares_of_the_highest_filled_state_percent": {"Cu 3d": 53, "F 2p": 44, "Ba 5d": 1, "the rest": 2}, "shares_of_the_lowest_empty_state_percent": {"Cu 3d": 77, "F 2p": 19, "Ba 5d": 1, "the rest": 3}}, "structure": {"cell": {"a": 10.419, "b": 5.598, "c": 4.49, "beta": 91.04}, "sites": [["Ba", "4i", 0.3352, 0, 0.2672], ["Cu", "2a", 0, 0, 0], ["F", "4i", 0.1897, 0, 0.7614], ["F", "8j", 0.079, 0.2507, 0.2317]], "relaxed_in": "r²SCAN+U (U = 3 eV on Cu)", "starting_structure": "a calculated one from the Alexandria database"}, "ground_state": {"method": "r²SCAN+U", "program": "our DFT code", "energy_above_hull_meV_per_atom": 18, "magnetic_order": "antiferromagnetic"}, "notes_on_the_results": {"notes": ["The highest energy at which Ba 5p holds most of the states is −9.63 eV, and the next band begins 3.75 eV above that.", "The remaining notes are on the crystal's structure and ground state.", "The crystal's relaxation began in space group P-3m1 with 9 atoms in the primitive cell, and didn't keep that symmetry.", "The crystal lies 18 meV per atom above another structure of this formula, a measured one (COD 7221242) in space group Cmce.", "The electrons with a U may settle in several states, and this is the lowest that a search found in this cell."]}, "run_times": {"this_property": ["Our DFT code, r²SCAN+U single point with density of states, 2 runs (18 atoms, 80 k-points, 891-point k-mesh for the density of states, spin-polarised): 3.4 to 3.8 min each on 16 vCPUs (Intel Xeon).", "Of these, the runs added for the analysis of the shells (methods run: r²SCAN+U) used 61 vCPU-minutes.", "Of these, the runs added for the analysis of the band edges (methods run: r²SCAN+U) used 54 vCPU-minutes.", "A calculation may also rest on runs that weren't added for it."]}}